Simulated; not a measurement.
{"step": "CH3C(C)CHC(C)CH2* + O* → CH3C(C)CHC(C)CH* + OH*", "face": "Ru(0001)", "about": "Part of a network of reactions for the thermal atomic layer deposition of Ru on itself. The slab was cut from the crystal at rev-vdW-DF2's lattice (a = 2.711, c = 4.276 Å), and is 6.4 Å thick, with its lowest 50% of atoms held. In rev-vdW-DF2's tests of this slab with Cl, CO and an adatom, a finer k-mesh than the energies' moved an energy of adsorption by up to 0.01 eV (0.5%), a wider cell (where the site was the same) by 0.01 eV (0.6%), and more held layers by 0.07 eV (3.3%), where the percentages are of those energies' mean size.", "method": "Plane-wave PAW DFT in our DFT code. rev-vdW-DF2 made the structures and vibrations, from starts that learned potentials proposed, and r²SCAN+rVV10, optB88-vdW and RPBE are single points on those structures. optB88-vdW is close kin to rev-vdW-DF2, so their agreement shows little, and RPBE has no dispersion, so it binds large fragments too weakly. A star marks what is adsorbed. Each fragment is alone in its cell on a clean face, where a film that grows is crowded and rough. Energies are electronic, with no zero-point energy unless they say so. The slab is Ru64, with its lowest 32 atoms held, in a cell of 1.02 nm² by 25 Å, with a dipole correction. Its k-mesh is 2×2 shifted for structures and 3×3 shifted for energies, which are extrapolated from a Gaussian smearing of 0.2 eV. Each energy had a search for lower electronic states. rev-vdW-DF2's also tested for a magnet, and the other methods have spin only where it found one. Wavenumbers are with the slab held still, so by the reduced mass the stretch of a bond to one of its atoms is too low, by up to about half where that atom is much the lighter. Reactants and products are each at their lowest found, and apart, from runs that aren't among those timed here. Atoms count as bonded within 1.22 times the sum of their covalent radii plus 0.1 Å, and hollows of different stacking aren't told apart.", "search": "The learned potential PET-MAD began 18 scans and 40 guesses with the bonds half made, and refined the lowest, which it also tried at 24 other places. Another learned potential climbed from 32 copies of the lowest tops. DFT tried 3 of the lowest paths, and a lower one may exist. Moves between sites and conformers are taken to be faster than the step. One calculator jumped between all these structures, which is the likely cause of any warning on its trajectory's energy.", "known_errors": ["Against 15 barriers of small molecules on Ru, Rh, Ir and NiAl, derived from measurements (three are those of functionals that match molecular beams, one of them RPBE), the mean absolute error was 0.41 eV (46% of the mean size) in rev-vdW-DF2, 0.50 (55%) in r²SCAN+rVV10, 0.35 (39%) in optB88-vdW and 0.16 (18%) in RPBE. On average rev-vdW-DF2 put the 7 from the gas 0.56 eV (77%) too low, the 5 splittings on the surface 0.29 eV (31%) too low and the 3 recombinations 0.28 eV (22%) too high. In rev-vdW-DF2, 29 differences between them of over 0.2 eV (0.87 on average) were 58% off, and 86% had the right sign. So rev-vdW-DF2 missed our pass mark (0.2 eV and 25%, with differences under 50% off and 85% right in sign). RPBE met it. Trends between faces are barely tested. No measured case had a halogen, a precursor or a large ligand, or was on Mo or a silicide.", "A random 162 steps were searched again on PET-MAD alone, about three times as hard and from another seed. In rev-vdW-DF2 its top was over 0.1 eV lower (about 14% of a typical barrier) in 24, and that much higher in 11. Only 10 of the lower ones were converged saddles that lead to the products, and those were at most 0.5 eV lower.", "As a test of the program alone, VASP made r²SCAN+rVV10 single points on the same structures for 1099 steps of smaller fragments without spin. Its barriers differed from our DFT code's by a mean 0.004 eV (0.6% of their mean size), and by at most 0.03."], "outcome": "The top is a saddle that was converged on DFT's forces, with a negative curvature along its mode. DFT relaxations from its two sides gave the structures before and after it. Those could stop at 0.05 eV/Å, so either may be a shelf and no true minimum.", "top_above_the_reactants_eV": {"rev-vdW-DF2": 1.78, "r²SCAN+rVV10": 1.9, "optB88-vdW": 1.86, "RPBE": 1.85, "range": "0.12 eV, 6% of their mean size (0.12 eV without RPBE)"}, "reaction_energy_eV": {"rev-vdW-DF2": 0.95, "r²SCAN+rVV10": 1.01, "optB88-vdW": 1.0, "RPBE": 0.97, "range": "0.06 eV, 6% of their mean size (0.06 eV without RPBE)", "signs": "agree"}, "rates": {"about": "By transition-state theory, at kT/h over the highest in free energy of the top and the two sides, with no tunnelling, diffusion or count of equivalent paths. Where two fragments meet, a constant is per site, and is to be multiplied by both coverages. The adsorbate's atoms vibrate harmonically on a rigid slab, with imaginary modes and those under 50 cm⁻¹ raised to that, which understates the entropy of what is loosely bound.", "°C": [200, 300, 400], "forward": {"rev-vdW-DF2_zero_point_change_to_the_top_eV": -0.16, "rev-vdW-DF2_prefactor_over_the_top_at_300_°C_per_s": "9.2e+12", "log10_rate_constant_per_s": {"rev-vdW-DF2": [-4.4, -1.3, 0.9], "r²SCAN+rVV10": [-5.6, -2.3, 0.0], "optB88-vdW": [-5.1, -1.9, 0.4], "RPBE": [-5.1, -1.9, 0.4], "range": [1.2, 1.0, 0.9], "range_without_RPBE": [1.2, 1.0, 0.9]}}, "backward": {"rev-vdW-DF2_zero_point_change_to_the_top_eV": -0.1, "rev-vdW-DF2_prefactor_over_the_top_at_300_°C_per_s": "4.4e+12", "log10_rate_constant_per_s": {"rev-vdW-DF2": [4.7, 6.1, 7.1], "r²SCAN+rVV10": [4.3, 5.7, 6.7], "optB88-vdW": [4.5, 5.9, 6.9], "RPBE": [4.3, 5.8, 6.8], "range": [0.4, 0.4, 0.4], "range_without_RPBE": [0.4, 0.4, 0.4]}}}, "in_rev-vdW-DF2": {"apart": {"CH3C(C)CHC(C)CH2*": "C to 3 Ru (×2); C to 1 Ru (×3)", "O*": "O to 3 Ru", "CH3C(C)CHC(C)CH*": "C to 3 Ru (×2); C to 1 Ru (×2); C to 2 Ru", "OH*": "O to 3 Ru"}, "along_the_path": {"before": {"eV_against_the_top_on_the_structures_mesh": -1.54, "parting_C3–H5_Å": 1.09, "forming_H5–O14_Å": 2.33, "bonded": "C to 3 Ru (×2); C to 1 Ru (×4); O to 3 Ru"}, "top": {"eV_against_the_top_on_the_structures_mesh": 0.0, "parting_C3–H5_Å": 1.56, "forming_H5–O14_Å": 1.17, "bonded": "C to 3 Ru (×2); C to 1 Ru (×2); C to 2 Ru; O to 3 Ru"}, "after": {"eV_against_the_top_on_the_structures_mesh": -0.7, "parting_C3–H5_Å": 2.82, "forming_H5–O14_Å": 0.98, "bonded": "C to 3 Ru (×2); C to 1 Ru (×2); C to 2 Ru; O to 2 Ru"}}, "at_the_top": {"bonds_to_the_slab_Å": {"C1–Ru(s)": [1.94, 1.98, 2.16], "C2–Ru(s)": [2.11], "C3–Ru(s)": [2.25, 2.27], "C8–Ru(s)": [2.3], "C9–Ru(s)": [2.0, 2.0, 2.1], "O14–Ru(s)": [2.07, 2.08, 2.27]}, "own_bonds_Å": {"C1–C2": 1.44, "C2–C3": 1.48, "C2–C6": 1.45, "C6–C8": 1.44, "C8–C9": 1.44, "C8–C10": 1.51, "H5–O14": 1.17}, "bader_charge_e": -1.85, "bader_charges_e": {"C1": -0.44, "C2": -0.08, "C3": -0.41, "C6": -0.06, "C8": -0.05, "C9": -0.48, "C10": 0.03, "O14": -0.96}, "work_function_eV": {"clean": 5.3, "with_it": 4.55}, "d_band_centre_of_the_bonded_atoms_when_clean_eV": -1.46, "largest_move_of_a_slab_atom_Å": 0.17, "wavenumbers_cm-1": "1293i 110 151 171 187 199 271 291 329 366 383 434 465 489 515 532 571 616 640 728 767 826 917 935 999 1002 1038 1087 1125 1180 1276 1304 1351 1358 1383 1413 1428 2920 2963 2979 3004 3034", "structure_Å": "C1 0.00 0.00 1.25; C2 -0.02 1.21 2.03; C3 -1.25 2.02 1.85; H4 -1.30 2.96 2.42; H5 -2.32 0.89 1.96; C6 1.26 1.76 2.43; H7 1.25 2.71 2.99; C8 2.54 1.13 2.29; C9 2.72 0.08 1.32; C10 3.66 1.53 3.22; H11 3.62 2.60 3.45; H12 3.56 0.97 4.17; H13 4.64 1.29 2.79; O14 -2.80 -0.07 1.51; Ru(s) 1.36 -0.75 0.10; Ru(s) -0.01 1.76 0.00; Ru(s) -1.42 -0.76 0.11; Ru(s) -2.72 1.75 0.15; Ru(s) 2.70 1.77 0.08; Ru(s) 4.10 -0.70 0.10; Ru(s) -4.13 -0.71 0.06"}}, "run_times": ["a search for a fragment's poses with the learned potential PET-MAD (77 atoms): 399 s on 16 vCPUs (AMD EPYC).", "a search for a step's saddles with the learned potential PET-MAD (78 atoms): 1,038 s on 16 vCPUs (AMD EPYC).", "rev-vdW-DF2 search for a saddle and its ends in our DFT code, with the learned potential PET-MAD choosing the steps, 2 runs (78 atoms): 337 to 502 s each on 16 vCPUs (AMD EPYC).", "rev-vdW-DF2 relaxation of a slab in our DFT code (64 atoms): 29 s on 16 vCPUs (AMD EPYC).", "rev-vdW-DF2 single point on a slab in our DFT code, with a search for lower electronic states, 3 runs (64 to 78 atoms): 18 to 319 s each on 16 vCPUs (AMD EPYC).", "r²SCAN+rVV10 single point on a slab in our DFT code, with a search for lower electronic states, 2 runs (64 to 78 atoms): 115 to 142 s each on 16 vCPUs (AMD EPYC).", "optB88-vdW single point on a slab in our DFT code, with a search for lower electronic states, 2 runs (64 to 78 atoms): 35 to 52 s each on 16 vCPUs (AMD EPYC).", "RPBE single point on a slab in our DFT code, with a search for lower electronic states, 2 runs (64 to 78 atoms): 31 to 45 s each on 16 vCPUs (AMD EPYC).", "searches for saddles and their ends with a learned potential, and not DFT (78 atoms): 17 s on one shared H100.", "rev-vdW-DF2 force constants of an adsorbate by finite differences in our DFT code, 3 runs (78 atoms): 304 to 486 s each on 16 vCPUs (AMD EPYC)."]}